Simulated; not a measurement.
{"property": "adsorption energy", "adsorbate": "GaCl", "adsorbate_name": "gallium monochloride", "adsorbate_formula": "ClGa", "surface": "bare Cu(111)", "series": ["Adsorption of GaCl on the metals, nitrides and oxides that meet in selective deposition, changing the surface"], "definition": "The energy of the slab with one adsorbate, less those of the relaxed clean slab and the free adsorbate, so that a negative one means binding. It has no zero-point, thermal or spin–orbit term.", "method": "Plane-wave PAW DFT, with a dipole correction and Gaussian smearing of 0.2 eV, extrapolated to none. r²SCAN+rVV10 relaxed the slabs at a cutoff of 570 eV with a shifted 2×2 mesh, and their energies are single points with a shifted 4×4 mesh. rev-vdW-DF2, vdW-DF2 and RPBE each relaxed the lowest structure and its references again, with no search of its own (so a looser form may be lower in it) and with the slab scaled to its own lattice, at 510 eV (570 for vdW-DF2). The free adsorbate is in a box, at Γ with 0.01 eV of smearing. The DFT code's cutoffs are the middle of a smooth edge, and its single points have its search for lower electronic states. The slab's runs have no spin.", "slab": "The slab was cut from the bulk crystal, with 4 atomic layers. The lowest 2 are held at the bulk's places. Its cell has 64 Cu, and one adsorbate on one side, which is 1.14 per nm².", "search": "The learned potential PET-MAD with D3 and another learned potential proposed poses from 208 starts and 24 further moves. DFT took a few steps in 10 trials, and went on to relax 3. The search was for the whole molecule, and didn't look for its reactions, whose products may lie much lower. Starts were put in contact, so a barrier may lie between the gas and a structure here.", "known_errors": "Against 21 measured energies of atoms, CH₃, CO and NO on late transition metals, most at a higher coverage than ours, r²SCAN+rVV10 failed our check. It missed them by 0.55 eV on average (23% of their mean), always binding too strongly, and changes between like cases by 0.14 eV (38%). The other methods' errors in the energies were 20% in rev-vdW-DF2, 8% in vdW-DF2 and 8% in RPBE. For CO and NO alone r²SCAN+rVV10's error was 51%, and it put CO on another site on 4 of 5 metals where it is measured on top. None of those adsorbates had Cl or Ga. Against the RPA on its own structures, on Cu, Ru, Mo and TiN, r²SCAN+rVV10 bound molecules more strongly by 0.42 eV on average (44%, in 38 cases), and atoms and radicals by 0.45 eV (12%, in 17). rev-vdW-DF2 did so by 21% and 13%. In 70 random cases, two searches that were at least as thorough as this one differed by over 0.05 eV in five (by up to 1.2 eV, or about 50%), and in a sixth only one of them found a minimum with the molecule whole. So a lower structure is missed in a few per cent or more. In 25 cases, 1.3 to 2 times the area moved the energy by 0.02 eV on average (1%), and 0.19 at most. On ten metallic faces two more held layers moved CO's and O's energies by 0.06 eV on average (2%), and by 0.13 at most.", "adsorption_energy_eV": {"r²SCAN+rVV10": -1.88, "rev-vdW-DF2": -1.38, "vdW-DF2": -0.64, "RPBE": -0.95}, "agreement": "The 4 functionals agree on the sign. They span 1.24 eV, or 66% of r²SCAN+rVV10's value.", "in_r²SCAN+rVV10": {"geometry": {"about": "A bond here is a distance within 0.4 Å of the sum of two covalent radii, or 0.3 Å with H.", "binding": "Its Ga is bonded to 3 Cu of the surface, in a hollow with no atom of the next layer beneath it.", "bonds_to_the_surface": {"adsorbate Ga to surface Cu": {"ang": [2.39, 2.39, 2.41], "bond_index_ICOBI": [0.33, 0.33, 0.33]}}, "height_of_its_lowest_Ga_over_the_outermost_Cu_ang": 1.88, "its_most_changed_bonds_free_and_adsorbed_ang": {"Ga–Cl": [[2.202, 2.122]]}, "largest_move_in_the_slab_but_for_H_ang": {"Cu": 0.03}, "shortest_distance_to_its_periodic_images_ang": 10.07}, "parts_of_the_energy_eV": {"straining_the_slab": 0.02, "straining_the_adsorbate": 0.04, "joining_the_two_in_those_shapes": -1.94}, "rVV10's_term_within_the_whole_eV": -0.25, "bader_charges_e": {"net_on_the_adsorbate's_atoms": 0.17, "at_its_closest_bonds_before_and_after": {"adsorbate Ga": [0.64, 0.72], "surface Cu": [-0.03, -0.09]}}, "dipole_of_the_free_adsorbate_debye": 2.26, "work_function_clean_and_covered_eV": [4.93, 5.28], "d_band_centre_of_the_clean_site_from_the_fermi_level_eV": {"Cu": -2.61}, "vibrations": {"about": "Harmonic and unscaled. The slab is fixed but for atoms bonded to the adsorbate (unless 6.5 or more times as heavy as their partner), so some modes are partly the slab's. The zero-point change is with all of it fixed. The adsorbed list has only modes with over 12% of their kinetic energy on the adsorbate, so it may lack the Cu–Ga stretching against the surface, in which mostly the slab's lighter atom moves. Modes against the surface are rough, and those under 100 cm⁻¹ aren't listed.", "free_per_cm": [363], "adsorbed_per_cm": [431, 233, 101], "change_of_zero_point_energy_on_adsorption_eV": 0.03}, "other_relaxed_structures": [{"binding": "Its Ga is bonded to 3 Cu of the surface, in a hollow with an atom of the next layer beneath it.", "closest_bonds": ["adsorbate Ga to surface Cu, 2.39 Å", "adsorbate Ga to surface Cu, 2.39 Å"], "energy_from_the_same_zero_eV": -1.86}, {"binding": "It is split into Ga (bonded to the surface's Cu) and Cl (bonded to the surface's Cu). Within the adsorbate 1 Ga–Cl bond opened.", "energy_from_the_same_zero_eV": -1.77}], "structure": {"about": "In Å, from the slab's nearest atom, with z along the outward normal.", "cell_ang": [[10.07, 0.0, 0.0], [-5.035, 8.721, 0.0], [0.0, 0.0, 23.0]], "adsorbate": ["Ga -1.26 -0.75 1.89", "Cl -1.27 -0.74 4.01"], "nearest_atoms_of_the_slab": ["Cu 0.00 0.00 0.00", "Cu -1.29 -2.23 0.00", "Cu -2.56 -0.01 0.01", "Cu 1.23 -2.20 0.03", "Cu -1.28 2.16 0.02", "Cu -3.80 -2.20 0.02", "Cu -0.02 -1.48 -2.04", "Cu -1.27 0.70 -2.04", "Cu -2.53 -1.48 -2.04", "Cu 2.50 -0.02 0.01"]}}, "as_the_other_functionals_relaxed_it": {"rev-vdW-DF2": {"lattice_longer_by_percent": 1.3, "bond_from_its_Ga_to_Cu_ang": 2.43}, "vdW-DF2": {"lattice_longer_by_percent": 5.4, "bond_from_its_Ga_to_Cu_ang": 2.53}, "RPBE": {"lattice_longer_by_percent": 3.2, "bond_from_its_Ga_to_Cu_ang": 2.47}}, "orbital_levels_from_the_vacuum_eV": {"about": "An empty level within 1.2 eV of the vacuum is left out.", "r²SCAN+rVV10": {"free_adsorbate": {"highest_filled": -6.84, "lowest_empty": -2.2}}}, "runs_below": "They are those on the slab with its adsorbate, and any that ran out of memory. The references' had like inputs, and are left out with their warnings. The first steps were stopped after six on purpose, which the DFT code can call a failure.", "run_times": ["relaxations with a learned potential, and not DFT (66 atoms): 17 s on one shared H100.", "search for poses with the learned potential PET-MAD-S 1.6.0 and D3 (66 atoms): 337 s on 16 vCPUs (AMD EPYC).", "r²SCAN+rVV10 first steps from several poses in the DFT code, 3 runs (66 atoms): 283 to 611 s each on 8 vCPUs (AMD EPYC, Intel Xeon).", "r²SCAN+rVV10 relaxation, 2 runs (66 atoms): 136 to 164 s each on 8 vCPUs (AMD EPYC, Intel Xeon).", "r²SCAN+rVV10 forces at displaced structures, for vibrations, in the DFT code (66 atoms): 991 s on 8 vCPUs (AMD EPYC).", "r²SCAN+rVV10 single point, 3 runs (66 atoms): 426 to 998 s each on 8 vCPUs (AMD EPYC).", "rev-vdW-DF2 relaxation (66 atoms): 93 s on 8 vCPUs (Intel Xeon).", "rev-vdW-DF2 single point (66 atoms): 137 s on 8 vCPUs (AMD EPYC).", "vdW-DF2 relaxation (66 atoms): 137 s on 8 vCPUs (AMD EPYC).", "vdW-DF2 single point (66 atoms): 90 s on 16 vCPUs (Intel Xeon).", "RPBE relaxation (66 atoms): 197 s on 8 vCPUs (Intel Xeon).", "RPBE single point (66 atoms): 58 s on 16 vCPUs (AMD EPYC)."]}